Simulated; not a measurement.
{"formula": "MgMnFeO4", "space_group": "P4_122", "property": "relaxed structure and formation energy", "method": {"name": "r²SCAN+U (U = 1.7 eV on Mn and 2.5 eV on Fe)", "program": "dft", "known_error": "On oxides and halides with a U in our tests, it missed measured formation enthalpies by 0.03 eV per atom and volumes by 1% on average. Its competing phases and elements may have used any of our builds. Put on one zero, their energies agreed within 0.13 meV per atom in nine of ten, but about one magnetic run in fifty ended in another state."}, "notes": ["A learned potential took the relaxation's first steps, and DFT finished it. No distortion of lower symmetry was looked for, except any that an order of spins or orbitals brings, so the crystal may be unstable against one.", "The hull is built from a list of measured and predicted phases of these elements, in the same method. Most of those were relaxed by a learned potential and then loosely by DFT, which in a few left the potential's cell as it was.", "The energies of the metals with a U, and of O₂, F₂ and Cl₂, each have a shift that is fitted to measured formation enthalpies.", "A label such as O1 counts that element's sites, in the structure's order.", "The formation energy is relative to hcp Mg, Mn's fitted energy, Fe's fitted energy and O₂'s fitted energy.", "Our list of phases has no other structure of this formula, so none was compared.", "In our tests on oxides, the gap in r²SCAN with a U missed measured ones by 0.5 eV on average, and was about as often too wide as too narrow.", "r²SCAN+U can choose the wrong magnetic order, or give one to a crystal that really has none."], "caution": "Some of these results are doubtful; see the notes after them.", "structure": {"cell": {"a": 5.857, "c": 8.847}, "sites": [["Mg", "4c", 0.2453, 0.2453, 0.375], ["Mn", "4a", 0, 0.2525, 0], ["Fe", "4b", 0.5, 0.2485, 0], ["O", "8d", 0.0287, 0.2436, 0.7525], ["O", "8d", 0.2447, 0.482, 0.9885]], "relaxed_in": "r²SCAN+U (U = 1.7 eV on Mn and 2.5 eV on Fe)", "before_relaxation": {"source": "a calculated one from the Open Quantum Materials Database", "space_group": "P4_122", "cell": {"a": 5.872, "c": 8.719}, "sites": [["Mg", "4c", 0.246, 0.246, 0.375], ["Mn", "4a", 0, 0.253, 0], ["Fe", "4b", 0.5, 0.25, 0], ["O", "8d", 0.0286, 0.2459, 0.7503], ["O", "8d", 0.2469, 0.4837, 0.9884]]}}, "values": {"formation_energy_eV_per_atom": -2.186, "energy_above_hull_meV_per_atom": 37, "band_gap_eV": 0.88, "gap_is_direct": false, "least_direct_gap_eV": 0.96, "density_g_per_cm3": 4.36, "volume_Å3_per_atom": 10.84, "magnetic_order": "ferrimagnetic", "kind_of_order_is_decided_in_this_method": true, "net_moment_μB_per_formula_unit": 1.0, "dimensions_of_bonding": 3, "is_polar": false, "nearest_neighbours_Å": {"Mn–O": 1.94, "Mg–O": 1.96, "Fe–O": 1.98}, "neighbours": {"Mg": "4 O (2 at 1.96 and 2 at 2.00 Å) [MgO₄ tetrahedron]", "Mn": "6 O (2 at 1.94, 2 at 1.97 and 2 at 2.20 Å) [MnO₆ octahedron, uneven bonds, angles 85 to 97°]", "Fe": "6 O (2 at 1.98, 2 at 2.03 and 2 at 2.11 Å) [FeO₆ octahedron, angles 83 to 99°]", "O1": "2 Mn at 1.94 and 2.20 Å, 1 Mg at 1.96 Å and 1 Fe at 1.98 Å", "O2": "1 Mn at 1.97 Å, 1 Mg at 2.00 Å and 2 Fe at 2.03 and 2.11 Å"}, "shortest_distances_of_other_pairs_Å": {"Mn–Fe": 2.93, "Fe–Fe": 3.04, "Mn–Mn": 3.04, "Mg–Mn": 3.43, "Mg–Fe": 3.44, "Mg–Mg": 3.63}, "lowest_mixture_of_other_formulas": [{"formula": "MgFe2O4", "space_group": "P4_122", "share_of_atoms": 0.5, "formation_energy_eV_per_atom": -2.111, "structure_is_from": "the Materials Project"}, {"formula": "MgMn2O4", "space_group": "I4_1/amd", "share_of_atoms": 0.5, "formation_energy_eV_per_atom": -2.335, "structure_is_from": "the Materials Project"}], "energy_above_that_mixture_meV_per_atom": 37}, "notes_on_the_results": {"notes": ["Through its 4 O, Mg shares corners with 6 Mn and 6 Fe. Through its 6 O, Mn shares edges with 2 Mn and 4 Fe, and corners with 6 Mg. Through its 6 O, Fe shares edges with 4 Mn and 2 Fe, and corners with 6 Mg.", "Occupations of the d shells' natural orbitals, out of 1 for each spin, with U = 2.5 eV on Fe and 1.7 eV on Mn: Mn, majority 1.00, 0.99 × 2, 0.98, 0.46 and minority 0.25, 0.16, 0.08, 0.06 × 2; Fe, majority 1.00 × 3, 0.99 × 2 and minority 0.28, 0.25, 0.10, 0.08 × 2.", "The electrons with a U may settle in several states, and this is the lowest that a search found in this cell.", "The band gap is indirect, from A to M. Both edges of the gap belong to the minority spin. The least direct gap within one spin lies at M."]}, "run_times": {"relaxation_and_ground_state": ["The learned potential PET-OMat, first guess at the structure, which DFT may not use (28 atoms): 10 s on 4 vCPUs (AMD EPYC).", "r²SCAN+U single point, 12 runs (28 atoms, spin-polarised): from 17 s (32 k-points, light settings) to 36 s (36 k-points, light settings) on 4 vCPUs (AMD EPYC), summing to 5.2 min.", "r²SCAN+U single point, 33 runs (spin-polarised): from 8 s (28 atoms, 36 k-points, light settings) to 26 s (28 atoms, 150 k-points) on 16 vCPUs (AMD EPYC), summing to 8.6 min.", "r²SCAN+U search for the lowest filling of the orbitals, 3 runs (28 atoms, 8 k-points, spin-polarised, light settings): 21 to 40 s each on 4 vCPUs (AMD EPYC), summing to 97 s.", "r²SCAN+U relaxation, 4 runs (28 atoms, spin-polarised): from 19 s (36 k-points, 6 steps) to 54 s (64 k-points, 9 steps) on 16 vCPUs (AMD EPYC), summing to 2.1 min.", "r²SCAN+U single point with band energies, 3 runs (28 atoms, 150 k-points, spin-polarised): from 24 s (bands at 9 k-points) to 46 s (bands at 64 k-points) on 16 vCPUs (AMD EPYC), summing to 98 s.", "Together these used 3.8 vCPU-hours."]}}